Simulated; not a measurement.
{"formula": "NdSF", "space_group": "P4/nmm", "property": "Bader charges", "method": {"name": "r²SCAN, with Bader's analysis of the density", "program": "our DFT code", "known_error": "In our tests on ten compounds of lanthanides with 4f in the core, our DFT code's charge on the lanthanide was 0.03 to 0.08 e higher than VASP's, and no other element's differed by more."}, "notes": ["A Bader charge is not an oxidation state: in a salt it's usually smaller, and in an alloy it also counts how the atoms share the space.", "Our own script averages the atoms' charges, and gives any maximum of the density on a bond between two like atoms of a non-metal or metalloid to those atoms.", "The remaining notes are on the crystal's structure and ground state.", "Nd is calculated as trivalent, with its 4f electrons held in the core, so their moment and levels are left out. Its PAW file is pslibrary's, regenerated with an added f projector that was set by agreement with VASP.", "The gap in r²SCAN is typically 20 to 30% too narrow, by our tests."], "structure": {"origin_choice": 2, "cell": {"a": 3.946, "c": 6.935}, "sites": [["Nd", "2c", 0.25, 0.25, 0.2281], ["S", "2c", 0.25, 0.25, 0.6487], ["F", "2a", 0.75, 0.25, 0]], "relaxed_in": "r²SCAN", "starting_structure": "a measured one from the Crystallography Open Database"}, "values": {"mean_charges_e": {"Nd": 2.13, "S": -1.29, "F": -0.84}, "mean_basin_volumes_Å3": {"Nd": 16.8, "S": 25.4, "F": 11.8}}, "ground_state": {"method": "r²SCAN", "program": "our DFT code", "energy_above_hull_meV_per_atom": 0, "magnetic_order_without_4f_moments": "none"}, "run_times": {"this_property": ["Our DFT code, r²SCAN single point with Bader charges (6 atoms, 384 k-points): 7 s on 4 vCPUs (AMD EPYC)."]}}